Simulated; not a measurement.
{"formula": "InPuO4", "space_group": "Cmmm", "property": "relaxed structure and formation energy", "method": {"name": "r²SCAN+U (U = 1 eV on Pu)", "program": "dft", "known_error": "On 18 oxides and halides of Np and Pu in our tests, each left out of the fit of its elements' energies, it missed measured formation enthalpies by 0.04 eV per atom on average, but, partly against estimated enthalpies, it put some halides 0.05 to 0.27 too low."}, "notes": ["A learned potential took the relaxation's first steps, and DFT finished it. No distortion of lower symmetry was looked for, except any that an order of spins or orbitals brings, so the crystal may be unstable against one.", "The values with spin–orbit coupling rest on a further run, with no atom moved and the spins started along c. All the others leave it out.", "The hull is built from a list of measured and predicted phases of these elements, in the same method. Most of those were relaxed by a learned potential and then loosely by DFT, which in a few left the potential's cell as it was.", "The energies of the metals with a U, and of O₂, F₂ and Cl₂, each have a shift that is fitted to measured formation enthalpies.", "The density takes Pu's mass number as 244.", "A label such as O1 counts that element's sites, in the structure's order.", "The formation energy is relative to tetragonal In, Pu's fitted energy and O₂'s fitted energy.", "Our list of phases has no other structure of this formula, so none was compared.", "The moments on plutonium are the spins alone, without the orbital moment, which opposes the spin and is usually as large or larger. The real moments on plutonium, and their order, may be quite different, or they may vanish.", "Plutonium has no stable isotope, so this crystal is radioactive.", "Its gap is called direct or indirect in the zone of the magnetic cell, which is twice as large as the crystal's primitive cell and folds its bands.", "The formation energy isn't corrected for spin–orbit coupling.", "In our tests on NpO₂ and PuO₂, the gap in r²SCAN+U was 0.9 to 1.4 eV too narrow (against the measured gaps in McCleskey et al., J. Appl. Phys. 113, 013515, 2013).", "r²SCAN+U can choose the wrong magnetic order, or give one to a crystal that really has none."], "caution": "Some of these results are doubtful; see the notes after them.", "values": {"formation_energy_eV_per_atom": -2.521, "energy_above_hull_meV_per_atom": 93, "band_gap_eV": 1.2, "gap_is_direct": false, "least_direct_gap_eV": 1.37, "density_g_per_cm3": 8.54, "volume_Å3_per_atom": 13.7, "magnetic_order": "antiferromagnetic", "kind_of_order_is_decided_in_this_method": true, "net_moment_μB_per_formula_unit": 0.0, "band_gap_with_spin_orbit_eV": 1.29, "dimensions_of_bonding": 3, "is_polar": false, "nearest_neighbours_Å": {"Pu–O": 2.07, "In–O": 2.14}, "neighbours": {"In": "6 O (2 at 2.14 and 4 at 2.20 Å) [InO₆ octahedron, angles 76 to 104°]", "Pu": "6 O (2 at 2.07 and 4 at 2.18 Å) [PuO₆ octahedron, angles 75 to 105°]", "O1": "1 Pu at 2.07 Å and 2 In at 2.20 Å", "O2": "1 In at 2.14 Å and 2 Pu at 2.18 Å"}, "shortest_distances_of_other_pairs_Å": {"In–In": 3.47, "Pu–Pu": 3.47, "In–Pu": 3.84}, "lowest_mixture_of_other_formulas": [{"formula": "PuO2", "space_group": "Fm-3m", "share_of_atoms": 0.5, "formation_energy_eV_per_atom": -3.613, "structure_is_from": "the Materials Project"}, {"formula": "In2O3", "space_group": "Ia-3", "share_of_atoms": 0.417, "formation_energy_eV_per_atom": -1.94, "structure_is_from": "the Materials Project"}, {"formula": "O2", "share_of_atoms": 0.083}], "energy_above_that_mixture_meV_per_atom": 93}, "structure": {"cell": {"a": 6.84, "b": 6.922, "c": 3.472}, "sites": [["In", "2a", 0, 0, 0], ["Pu", "2c", 0.5, 0, 0.5], ["O", "4h", 0.1975, 0, 0.5], ["O", "4i", 0, 0.309, 0]], "relaxed_in": "r²SCAN+U (U = 1 eV on Pu)", "before_relaxation": {"source": "a calculated one from the Alexandria database", "space_group": "Cmmm", "cell": {"a": 6.954, "b": 7.061, "c": 3.447}, "sites": [["In", "2a", 0, 0, 0], ["Pu", "2c", 0.5, 0, 0.5], ["O", "4h", 0.1983, 0, 0.5], ["O", "4i", 0, 0.3128, 0]]}}, "notes_on_the_results": {"notes": ["Through its 6 O, In shares edges with 2 In, and corners with 8 Pu. Through its 6 O, Pu shares edges with 2 Pu, and corners with 8 In.", "An order of the f orbitals strains the crystal by up to 0.7% and shifts atoms by up to 0.02 Å, which is averaged out in the structure that is given.", "Occupations of the f shells' natural orbitals, out of 1 for each spin, with U = 1 eV on Pu: Pu, majority 0.99 × 2, 0.98, 0.42, 0.27, 0.25, 0.06 and minority 0.23, 0.20, 0.14, 0.08, 0.06 × 2, 0.01. These 5f orbitals are found without spin–orbit coupling, which would mix them, so the real states are combinations of them.", "The electrons with a U may settle in several states, and this is the lowest that a search found in this cell. The orbitals with a U have less symmetry than the starting structure, and the atoms were free to follow."]}, "run_times": {"relaxation_and_ground_state": ["The learned potential PET-OMat, first guess at the structure, which DFT may not use (6 atoms): 6 s on 4 vCPUs (AMD EPYC).", "r²SCAN+U single point, 20 runs: from 10 s (6 atoms, 72 k-points, light settings) to 56 s (6 atoms, 120 k-points, spin-polarised) on 4 vCPUs (Intel Xeon), summing to 8.8 min.", "r²SCAN+U single point (12 atoms, 224 k-points, spin-polarised): 28 s on 16 vCPUs (Intel Xeon).", "r²SCAN+U search for the lowest filling of the orbitals, 3 runs (spin-polarised, light settings): from 14 s (12 atoms, 18 k-points) to 69 s (6 atoms, 45 k-points) on 4 vCPUs (Intel Xeon), summing to 2.1 min.", "r²SCAN+U relaxation, 3 runs (6 atoms, 120 k-points, spin-polarised): from 84 s (5 steps) to 2.4 min (10 steps) on 4 vCPUs (Intel Xeon), summing to 6.0 min.", "r²SCAN+U relaxation (6 atoms, 448 k-points, spin-polarised, 5 steps): 84 s on 16 vCPUs (Intel Xeon).", "r²SCAN+U single point with band energies, 2 runs (12 atoms, 224 k-points, spin-polarised): 29 s (bands at 10 k-points) and 45 s (bands at 112 k-points) on 16 vCPUs (Intel Xeon).", "r²SCAN+U single point with band energies (12 atoms, 32 k-points, bands at 14 k-points, spin-polarised): 44 s on 4 vCPUs (Intel Xeon).", "r²SCAN+U+SOC single point with band energies (12 atoms, 32 k-points, bands at 14 k-points): 84 s on 16 vCPUs (Intel Xeon).", "Together these used 2.4 vCPU-hours."]}}